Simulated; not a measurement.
{"property": "core-level binding energies and their shifts (XPS)", "surface": "α-quartz SiO₂(10-10) with 7.6 vicinal silanols per nm²", "species": "HNMe2 (dimethylamine), after a reaction on the surface. It has become C2H8N (with H from the slab, with no bond to the surface). Within the slab 1 O–H bond opened.", "structure_from": "r²SCAN+rVV10 in our DFT code relaxed it, after a search with a learned potential. That search was for the whole adsorbate and met this product on the way, so other products may lie lower, and the barrier to it wasn't calculated. In that functional it lies at -1.03 eV from the clean slab and the free adsorbate.", "series": ["Core levels of the products of the adsorption of HNMe2 on hydroxylated SiO₂, changing its form and face"], "slab": "The slab was cut from the bulk crystal, with six planes of Si. Its lowest layers are held at the bulk's places, and their cut bonds are capped with OH. Its top was annealed with the learned potential PET-MAD-S 1.6, and r²SCAN+rVV10 then chose among several forms. Here its cell has 30 Si, 70 O, 27 H, 2 C and N in all, on 1.31 nm², which makes 0.76 of the added species per nm².", "definition": "A binding energy is the energy that takes one electron out of that atom's core shell, with the other electrons relaxed and the nuclei held, as in the main line of an X-ray photoelectron spectrum (XPS). It counts from the clean face's vacuum level, with the substrate's own lines held where they are on the clean face, as spectra are aligned in practice. A measured spectrum counts from the sample's Fermi level, and so lies several eV lower, so it's the distances between the lines here, the substrate's included, that compare with one. A shift is this line less the other, so that a positive one is a higher binding energy. Its initial-state part is the change in the depth of the shell's Kohn–Sham level without a hole, and its final-state part is the rest, which is negative where the hole is better screened. Satellites, multiplets and vibrations are left out.", "method": "Plane-wave PAW DFT in VASP 6.6.1, in r²SCAN, HSE06 and PBEsol, all on that one structure, with a cutoff of 450 eV, real-space projectors, Gaussian smearing of 0.05 eV, the Γ point, and the Coulomb kernel cut off across the vacuum. The PAW files are Si_GW, O, H, C and N_GW. Each energy is the difference of two self-consistent total energies, with and without the hole (ΔSCF). The hole is spherical and has no spin, and the rest of the core is frozen. The runs have no spin. The electron leaves the slab. Our own classical correction turns the thin slab, with a hole in every cell, into a thick solid with one hole. It treats the hole as a charge in a layered dielectric (after Komsa and Pasquarello, Phys. Rev. Lett. 110, 095505, 2013), whose permittivity is the slab's own answer to a field in r²SCAN. With a hole the bands' fillings are held, with few or no empty bands, so VASP's warnings of too few bands and of their order are expected. The energy is minimised until a step gains under 3 meV, or for at most 16 steps (twice, if those still gain over 30), in PBEsol from the ground state's orbitals, and then in each other functional from the last one's. That aims at the state which grows out of the ground state, though where the hole pulls an empty level down, electrons can drift into it. Charges are Bader's, from critic2, and count the hole's own. They're only a rough guide to a shift, since a hole makes its atom's basin swell, and the border between two atoms of one element moves easily. So a species' gain of Bader electrons overstates what the hole draws from the slab, most of all where its atom is bonded to the surface. A bond here is a distance within about 0.4 Å of the sum of two covalent radii.", "scale": "The calculation gives only differences, so each functional is made to match one measured line of each element, which no shift depends on: N 1s at 405.52 eV in NH3 gas (as given by Jana and Herbert, 2023); C 1s at 290.84 eV in CH4 gas (as given by Wang and Chong, 2025); O 1s at 539.9 eV in H2O gas (as given by Ozaki et al., 2016); Si 2p3/2 at 107.1 eV in SiH4 gas (our estimate from the 107.3 eV that Ozaki et al., 2016 give for Si 2p, which we take for the doublet's centre).", "known_errors": "Our lab check was on OH, water and small molecules on oxides, half of them on TiO₂. r²SCAN missed 14 measured shifts between two lines of one element in one sample by 0.30 eV on average, or 11% of their mean size (HSE06 by 0.31 eV and PBEsol by 0.29 eV), and by 1.1 at most, and had the right sign in 14 of the 14 of 0.2 eV or more. It missed 4 distances between lines of unlike elements by 0.34 eV on average, or 0.16% (HSE06 by 0.26 eV and PBEsol by 0.53 eV), and by 0.5 at most. That met our own marks. It had no case like this one, with such a species on this sort of substrate, so these values' errors may be larger. On the molecules by which we chose the PAW files, r²SCAN's shifts differed on average from those of all-electron PySCF, whose whole core relaxes, by 0.04 eV for N (1%; 8 molecules; 0.02 eV in the final-state part alone), 0.05 eV for C (1%; 10 molecules; 0.03 eV in the final-state part alone), 0.03 eV for O (2%; 8 molecules; 0.05 eV in the final-state part alone) and 0.18 eV for Si (7%; 6 molecules; 0.11 eV in the final-state part alone). In tests on a few insulators and semiconductors, a line moved by 0.03 eV on average and 0.16 at most with the holes twice as far apart, at the same coverage (21 holes, in PBEsol); by 0.03 eV on average and 0.10 at most with a thicker slab (9 holes, in PBEsol); by 0.01 eV on average and 0.08 at most with a finer k-mesh (15 holes, in PBEsol); by 0.03 eV on average and 0.13 at most with a cutoff of 600 eV and exact projectors (9 holes, in r²SCAN). Between our thin slabs of one compound, the distance of the substrate's own lines from each other varies by up to about 0.4 eV (0.7 in SrTiO₃). No shift of a surface species from a free molecule was checked against measurements, and such a one also has the error of the face's vacuum level. The lines are for this coverage, and include the field of the species in the other cells. In three PBEsol tests outside metals, a quarter of the coverage moved a line by 0.14 to 0.37 eV, or 14 to 27% of the species' change to the vacuum level. A line also depends on its structure: bonds 0.02 Å shorter moved one molecule's Hf 4f by 0.22 eV.", "substrate": {"about": "Its own lines are of a hole on one atom near the clean slab's middle, which is only 5 Å under its outermost atoms, moved by their initial-state shifts to the mean of that element's atoms there.", "binding_energy_eV": {"Si 2p3/2": {"r²SCAN": 108.79, "HSE06": 108.83, "PBEsol": 108.53}, "O 1s": {"r²SCAN": 538.12, "HSE06": 538.09, "PBEsol": 538.08}}, "electronic_permittivity_in_the_slab's_middle_in_r²SCAN": 2.4, "change_of_the_vacuum_level_from_the_clean_face's_in_r²SCAN_eV": -1.15}, "lines": [{"line": "N 1s", "atom": "N1", "which_is": "N in C2H8N (which has no bond to the surface), bonded to 2 H and 2 C", "atoms_like_it_with_itself": 1, "bond_lengths_ang": {"H": [1.03, 1.14], "C": [1.47, 1.47]}, "hydrogen_bonds": ["donated to O, 1.36 Å from the H", "donated to O, 1.83 Å from the H"], "height_over_the_clean_face's_outermost_heavy_atom_ang": 1.6, "binding_energy_eV": {"r²SCAN": 407.08, "HSE06": 407.16, "PBEsol": 407.08}, "shifts": [{"from": "free HNMe2's N bonded to H and 2 C", "eV": {"r²SCAN": 2.22, "HSE06": 2.29, "PBEsol": 2.12}, "initial-state_part_in_r²SCAN_eV": 3.22, "final-state_part_in_r²SCAN_eV": -1.0}], "in_r²SCAN": {"bader_charge_without_and_with_the_hole_e": [-1.25, -1.23], "species'_gain_of_bader_electrons_with_the_hole": 0.14, "correction_for_the_hole's_images_already_included_eV": 2.71}}, {"line": "C 1s", "atom": "C2", "which_is": "C in C2H8N (which has no bond to the surface), bonded to 3 H and N", "atoms_like_it_with_itself": 2, "bond_lengths_ang": {"H": [1.09, 1.09, 1.09], "N": [1.47]}, "height_over_the_clean_face's_outermost_heavy_atom_ang": 2.1, "binding_energy_eV": {"r²SCAN": 292.6, "HSE06": 292.65, "PBEsol": 292.51}, "shifts": [{"from": "free HNMe2's C bonded to 3 H and N", "eV": {"r²SCAN": 1.2, "HSE06": 1.23, "PBEsol": 1.1}, "initial-state_part_in_r²SCAN_eV": 1.96, "final-state_part_in_r²SCAN_eV": -0.76}], "in_r²SCAN": {"bader_charge_without_and_with_the_hole_e": [0.3, -0.77], "species'_gain_of_bader_electrons_with_the_hole": 0.08, "range_of_the_like_atoms'_initial-state_shifts_from_this_one_eV": [0.0, 0.05], "correction_for_the_hole's_images_already_included_eV": 2.77}}, {"line": "O 1s", "atom": "O3", "which_is": "surface O bonded to Si", "atoms_like_it_with_itself": 1, "bond_lengths_ang": {"Si": [1.58]}, "hydrogen_bonds": ["accepted from O, 1.49 Å from the H", "accepted from N, 1.36 Å from the H"], "height_over_the_clean_face's_outermost_heavy_atom_ang": -0.4, "binding_energy_eV": {"r²SCAN": 536.25, "HSE06": 536.18, "PBEsol": 536.33}, "shifts": [{"from": "the substrate's own line", "eV": {"r²SCAN": -1.87, "HSE06": -1.91, "PBEsol": -1.75}, "initial-state_part_in_r²SCAN_eV": -1.53, "final-state_part_in_r²SCAN_eV": -0.34}], "in_r²SCAN": {"bader_charge_without_and_with_the_hole_e": [-1.51, -0.84], "correction_for_the_hole's_images_already_included_eV": 2.47}}], "agreement_of_the_functionals": {"shifts_whose_sign_they_agree_on": 3, "shifts_whose_sign_they_disagree_on": 0, "their_mean_span": "0.15 eV, or 9% of the shifts' mean size"}, "clean_face's_top_atoms'_binding_energies_in_r²SCAN_eV": ["O bonded to H and Si, 0.0 Å deep: 538.27", "O bonded to H and Si, 0.3 Å deep: 538.90", "O bonded to 2 Si, 1.1 Å deep: 538.25", "O bonded to 2 Si, 1.6 Å deep: 538.41", "O bonded to 2 Si, 2.6 Å deep: 538.11"], "structure": {"about": "In Å, with z along the outward normal. The atoms with lines are numbered, and the rest of the species and the slab's nearest atoms follow.", "cell_ang": [[11.121, 0.0, 0.0], [0.937, 11.766, 0.0], [0.0, 0.0, 23.0]], "atoms": ["N1 0.00 0.00 0.00", "C2 -0.03 1.40 0.45", "O3 1.50 -0.31 -1.97", "H 0.67 -0.09 -0.91", "C 0.49 -0.96 1.01", "H -0.47 2.01 -0.33", "H -0.61 1.50 1.37", "H 0.99 1.74 0.62", "H -0.93 -0.27 -0.36", "H 0.50 -1.95 0.56", "H -0.15 -0.95 1.89", "H 1.50 -0.68 1.29", "H 2.11 -1.65 -1.75", "Si 1.93 0.68 -3.13", "O -2.24 -0.35 -1.64", "H -2.60 0.56 -1.74", "O 2.48 -2.60 -1.64", "O 3.52 0.57 -3.46", "O 1.70 2.24 -2.70", "O 1.12 0.41 -4.52", "O 0.82 4.36 -1.59", "O -0.79 2.83 -3.17", "Si -2.05 -1.23 -2.99", "O -3.03 2.17 -1.96", "O -1.05 -2.43 -2.62", "Si 0.69 3.46 -2.93", "Si 2.28 -3.53 -2.93", "O 2.71 -2.69 -4.26", "Si -2.38 3.11 -3.15", "H 0.38 5.24 -1.60"]}, "run_times": ["the ground state of a slab in VASP, in PBEsol and then r²SCAN and then HSE06, with its answer to a field (130 atoms): 927 s on 16 vCPUs (Intel Xeon).", "a core hole of a slab in VASP, in PBEsol and then r²SCAN and then HSE06, 3 runs (130 atoms): 614 to 669 s each on 16 vCPUs (AMD EPYC)."]}